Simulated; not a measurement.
{"formula": "ScSiTe3", "space_group": "P-31m", "property": "large polarons", "method": {"name": "r²SCAN+rVV10, by Fröhlich's model and Feynman's solution of it, from the band masses, the Born charges and the vibrations at Γ, with the response to a field in r²SCAN", "program": "dft", "known_error": "In our tests on six simple semiconductors and halides, the electrons' coupling lay within 20% of the value that follows from measurements in five (listed by Devreese, arXiv:cond-mat/0004497) and was half of it in CuCl (whose measured phonon we took from memory), and holes, edges of d or f bands and compounds of Pb, Bi or Po weren't tested."}, "notes": ["Spin–orbit coupling is left out. Where an edge is made of the levels of Te, other than s levels, it can change that carrier's mass severalfold, and the other values change with the mass.", "Masses are in electron masses, at the polar phonons' energy from each band edge, and α is the Fröhlich coupling. The model leaves out short-range forces, which can trap a carrier whatever its α.", "Here k is in the reciprocal vectors of the cell that is given.", "The remaining notes are on the crystal's structure and ground state.", "Without spin–orbit coupling, a narrow gap in r²SCAN+rVV10 of a compound of Sb, Te, Hg or Tl can be too wide as well as too narrow.", "With spin–orbit coupling a gap in r²SCAN+rVV10 is usually too narrow, so it needn't be nearer the real one than the gap without."], "caution": "Some of these results are doubtful; see the notes after them.", "structure": {"cell": {"a": 7.023, "c": 7.161}, "sites": [["Sc", "2c", "1/3", "2/3", 0], ["Si", "2e", 0, 0, 0.1596], ["Te", "6k", 0.3433, 0, 0.2591]], "relaxed_in": "r²SCAN+rVV10", "starting_structure": "a guess, made by putting other elements into another crystal's structure, and relaxing or resizing it with learned potentials"}, "values": {"electron_frohlich_coupling": 0.429, "electron_polaron_binding_meV": 12, "electron_polaron_mass_m_e": 0.62, "hole_frohlich_coupling": 0.386, "hole_polaron_binding_meV": 11, "hole_polaron_mass_m_e": 0.47, "mean_longitudinal_polar_phonon_meV": 29}, "ground_state": {"method": "r²SCAN+rVV10", "program": "dft", "energy_above_hull_meV_per_atom": 0, "magnetic_order": "none"}, "notes_on_the_results": {"notes": ["ε∞ is 9.35 and ε₀ is 12.7, and 1/ε∞ − 1/ε₀, as a mean over directions, is 0.0263. The longitudinal polar modes that screen most lie between 25 and 46 meV.", "Electrons, at a point near k = (0.67, −0.33, 0.1): the conductivity mass is 0.57, and α uses ⟨√m⟩² = 0.62. Summed over the polar modes, α is 0.43, and with a mean phonon of 29 meV the length √(ħ/2mω) is 14.6 Å. The polaron is bound by 12.5 meV, and its mass is 0.62. With the band's anisotropy, the coupling adds to the polaron's mass, to first order, as α = 0.53 would in a round band. By direction and band, the masses run from about 0.38 to 2.6 or more, so one mass stands for them only roughly.", "Holes, at Γ: the conductivity mass is 0.43, and α uses ⟨√m⟩² = 0.51, over 2 bands. Summed over the polar modes, α is 0.39, and with a mean phonon of 29 meV the length √(ħ/2mω) is 16.0 Å. The polaron is bound by 11.2 meV, and its mass is 0.47. With the band's anisotropy, the coupling adds to the polaron's mass, to first order, as α = 0.50 would in a round band. By direction and band, the masses run from about 0.13 to 3.6 or more, so one mass stands for them only roughly.", "Each band within 0.12 eV of an edge is calculated out to 0.4 Å⁻¹ from it, and interpolated smoothly between the calculated directions. The conductivity mass is from the carriers' mean squared speed in those bands, by Boltzmann's weights. Their kT is set to two fifths of the phonons' energy, so that a parabolic band's current would be carried at that energy.", "For the coupling and the range of masses, a band is taken as a parabola in each direction, which understates α and the polaron's mass where it flattens further out. Where it doesn't reach the phonons' energy, the parabola is fitted where it comes nearest to that, and is rough. In the coupling, a split-off band counts by its Boltzmann factor at 300 K, or is left out if it's over 0.04 eV away and flat in some direction. A polaron's mass is the conductivity mass times the factor that Feynman's whole solution gives for the ellipsoid that best fits its band.", "With so narrow a calculated gap, ε∞ and a light band's mass can be far off, and the polarons' values with them."]}, "run_times": {"this_property": ["r²SCAN+rVV10 finite-difference Γ-point phonons with their ground state (10 atoms, 81 k-points): 3.4 min on 16 vCPUs (AMD EPYC).", "r²SCAN DFPT permittivity and Born charges with their ground state (10 atoms, 81 k-points, 160-point k-mesh for the field's response in a reduced basis): 4.2 min on 16 vCPUs (AMD EPYC).", "r²SCAN+rVV10 single point with band energies, 2 runs (10 atoms, 81 k-points): 11 s (bands at 71 k-points) and 12 s (bands at 56 k-points) on 16 vCPUs.", "r²SCAN+rVV10 single point with band energies, 3 runs (10 atoms, 81 k-points): from 20 s (bands at 1 k-point) to 2.0 min (bands at 169 k-points) on 4 vCPUs (Intel Xeon), summing to 2.8 min.", "Together these used 2.3 vCPU-hours."]}}